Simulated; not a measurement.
{"formula": "Y2PtZn3", "space_group": "Pmm2", "property": "relaxed structure and formation energy", "method": {"name": "r²SCAN", "program": "dft", "known_error": "On alloys and other crystals with few anions or none in our tests, it missed measured formation enthalpies by 0.05 eV per atom and volumes by 1.5% on average. Its competing phases and elements may have used any of our builds. Put on one zero, their energies agreed within 0.13 meV per atom in nine of ten, but about one magnetic run in fifty ended in another state."}, "notes": ["A learned potential took the relaxation's first steps, and DFT finished it. No distortion of lower symmetry was looked for, except any that an order of spins or orbitals brings, so the crystal may be unstable against one.", "The values with spin–orbit coupling rest on a further run, with no atom moved. All the others leave it out.", "The hull is built from a list of measured and predicted phases of these elements, in the same method. Most of those were relaxed by a learned potential and then loosely by DFT, which in a few left the potential's cell as it was.", "In our tests the cohesive energies of 22 transition metals missed by 0.4 eV per atom on average, and a compound carries its elements' errors in proportion.", "The states at the Fermi level are averaged over about 0.1 eV.", "A label such as Y1 counts that element's sites, in the structure's order.", "The formation energy is relative to hcp Y (ferromagnetic in r²SCAN, unlike the real metal; the moments lower that metal by about 40 meV per Y atom), fcc Pt and hcp Zn.", "Our list of phases has no other structure of this formula, so none was compared."], "structure": {"cell": {"a": 3.6, "b": 4.385, "c": 7.596}, "sites": [["Y", "1a", 0, 0, 0], ["Y", "1b", 0, 0.5, 0.4652], ["Pt", "1c", 0.5, 0, 0.3171], ["Zn", "1c", 0.5, 0, 0.657], ["Zn", "1d", 0.5, 0.5, 0.1393], ["Zn", "1d", 0.5, 0.5, 0.8111]], "relaxed_in": "r²SCAN", "before_relaxation": {"source": "a calculated one from the Alexandria database", "space_group": "Pmm2", "cell": {"a": 3.609, "b": 4.427, "c": 7.675}, "sites": [["Y", "1a", 0, 0, 0], ["Y", "1b", 0, 0.5, 0.4593], ["Pt", "1c", 0.5, 0, 0.3139], ["Zn", "1c", 0.5, 0, 0.6535], ["Zn", "1d", 0.5, 0.5, 0.1353], ["Zn", "1d", 0.5, 0.5, 0.8078]]}}, "values": {"formation_energy_eV_per_atom": -0.71, "energy_above_hull_meV_per_atom": 36, "cohesive_energy_eV_per_atom": 3.77, "band_gap_eV": 0.0, "states_at_fermi_level_per_eV_per_atom": 0.55, "unenhanced_sommerfeld_coefficient_mJ_per_K2_per_mol_of_atoms": 1.31, "density_g_per_cm3": 7.88, "volume_Å3_per_atom": 19.98, "magnetic_order": "none", "formation_energy_with_spin_orbit_eV_per_atom": -0.703, "band_gap_with_spin_orbit_eV": 0.0, "states_at_fermi_level_with_spin_orbit_per_eV_per_atom": 0.56, "dimensions_of_bonding": 3, "is_polar": true, "nearest_neighbours_Å": {"Zn–Zn": 2.49, "Pt–Zn": 2.58, "Y–Pt": 3.01}, "neighbours": {"Y1": "2 Pt at 3.01 Å, 10 Zn (4 at 3.03, 2 at 3.17 and 4 at 3.18 Å) and 2 Y at 3.60 Å", "Y2": "4 Pt at 3.05 Å, 8 Zn (2 at 3.06, 2 at 3.18 and 4 at 3.19 Å) and 2 Y at 3.60 Å", "Pt": "3 Zn at 2.58 Å and 6 Y (2 at 3.01 and 4 at 3.05 Å)", "Zn1": "2 Zn at 2.49 Å, 1 Pt at 2.58 Å and 6 Y (2 at 3.17 and 4 at 3.19 Å)", "Zn2": "1 Zn at 2.49 Å, 2 Pt at 2.58 Å and 6 Y (4 at 3.03 and 2 at 3.06 Å)", "Zn3": "3 Zn at 2.49 Å and 6 Y at 3.18 Å"}, "shortest_distances_of_other_pairs_Å": {"Pt–Pt": 3.6}, "lowest_mixture_of_other_formulas": [{"formula": "YZn2", "space_group": "Imma", "share_of_atoms": 0.5, "formation_energy_eV_per_atom": -0.453, "structure_is_by_analogy": true}, {"formula": "YPtZn", "space_group": "Pnma", "share_of_atoms": 0.5, "formation_energy_eV_per_atom": -1.04, "structure_is_by_analogy": true}], "energy_above_that_mixture_meV_per_atom": 36}, "notes_on_the_results": {"notes": ["No lower state came from starting with parallel or opposed spins."]}, "run_times": {"relaxation_and_ground_state": ["The learned potential PET-MAD, first guess at the structure, which DFT may not use (6 atoms): 14 s on 4 vCPUs (AMD EPYC).", "r²SCAN single point, 11 runs: from 10 s (6 atoms, 280 k-points, light settings) to 40 s (12 atoms, 140 k-points, spin-polarised, light settings) on 4 vCPUs (AMD EPYC), summing to 4.1 min.", "r²SCAN single point (12 atoms, 144 k-points, spin-polarised, light settings): 15 s on 16 vCPUs (AMD EPYC).", "r²SCAN relaxation (6 atoms, 336 k-points, 5 steps): 25 s on 4 vCPUs (AMD EPYC).", "r²SCAN relaxation (6 atoms, 770 k-points, 5 steps): 18 s on 16 vCPUs (AMD EPYC).", "r²SCAN single point with band energies (6 atoms, 378 k-points, bands at 324 k-points): 11 s on 16 vCPUs (AMD EPYC).", "r²SCAN single point with density of states (6 atoms, 160 k-points, 1,280-point k-mesh for the density of states): 20 s on 4 vCPUs (AMD EPYC).", "r²SCAN+SOC single point with density of states (6 atoms, 160 k-points, 1,280-point k-mesh for the density of states): 28 s on 16 vCPUs (AMD EPYC).", "Together these used 40 vCPU-minutes."]}}